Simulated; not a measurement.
{"formula": "C16H12N6Pd", "space_group": "P2_1/c", "property": "electric field gradients and quadrupole couplings", "method": {"name": "r²SCAN+rVV10", "program": "dft", "known_error": "In our tests on 74 crystals, 83 quadrupole couplings of various elements lay typically 10% from the measured ones, and within 25% four times in five, though small ones can be far off."}, "notes": ["The gradients are for atoms at rest. Vzz is the tensor's principal value of largest size. A coupling is the size of eQVzz/h, for the isotope's tabulated quadrupole moment Q (Stone, IAEA, INDC(NDS)-0833, 2021). A site's number counts its element's sites in the structure's order.", "Our tests had no ²H, and no ¹⁴N in a molecule. Where water or a CH₃, NH₃ or NH₄ group turns, a measured coupling is an average, and can be far smaller.", "The remaining notes are on the crystal's structure and ground state.", "In a crystal of molecules, the gap in r²SCAN+rVV10 was typically 35 to 45% narrower than by G₀W₀ in our tests."], "caution": "Some of these results are doubtful; see the notes after them.", "structure": {"cell": {"a": 11.425, "b": 5.129, "c": 14.312, "beta": 124.49}, "sites": [["Pd", "2a", 0, 0, 0], ["C", "4e", 0.0234, 0.0635, 0.3875], ["C", "4e", 0.1113, 0.611, 0.8801], ["C", "4e", 0.1271, 0.6012, 0.1727], ["C", "4e", 0.2297, 0.0478, 0.7647], ["C", "4e", 0.2475, 0.5246, 0.9638], ["C", "4e", 0.3017, 0.6287, 0.6884], ["C", "4e", 0.3711, 0.5214, 0.32], ["C", "4e", 0.4081, 0.7355, 0.2821], ["N", "4e", 0.1064, 0.2375, 0.4712], ["N", "4e", 0.1648, 0.6926, 0.6356], ["N", "4e", 0.2431, 0.1863, 0.5183], ["H", "4e", 0.08, 0.7765, 0.8246], ["H", "4e", 0.1969, 0.2118, 0.7925], ["H", "4e", 0.3227, 0.0361, 0.1524], ["H", "4e", 0.3487, 0.6037, 0.988], ["H", "4e", 0.4525, 0.0902, 0.8926], ["H", "4e", 0.4822, 0.2034, 0.6754]], "relaxed_in": "r²SCAN+rVV10", "starting_structure": "a measured one from the Crystallography Open Database"}, "values": {"sites": {"Pd": {"Vzz_1e21_V_per_m2": null}, "C1": {"Vzz_1e21_V_per_m2": -1.5, "asymmetry": 0.23}, "C2": {"Vzz_1e21_V_per_m2": 1.59, "asymmetry": 0.33}, "C3": {"Vzz_1e21_V_per_m2": -2.63, "asymmetry": 0.88}, "C4": {"Vzz_1e21_V_per_m2": 2.62, "asymmetry": 0.22}, "C5": {"Vzz_1e21_V_per_m2": -1.51, "asymmetry": 0.59}, "C6": {"Vzz_1e21_V_per_m2": 3.34, "asymmetry": 1.0}, "C7": {"Vzz_1e21_V_per_m2": 3.72, "asymmetry": 0.13}, "C8": {"Vzz_1e21_V_per_m2": 2.81, "asymmetry": 0.13}, "N1": {"Vzz_1e21_V_per_m2": 4.93, "asymmetry": 0.16, "Vzz_axis": "at 22° to its shortest bond (to N)", "isotope": "14N", "quadrupole_coupling_size_MHz": 2.44, "highest_NQR_line_MHz": 1.92}, "N2": {"Vzz_1e21_V_per_m2": -3.65, "asymmetry": 0.32, "Vzz_axis": "at 54° to its shortest bond (to C)", "isotope": "14N", "quadrupole_coupling_size_MHz": 1.8, "highest_NQR_line_MHz": 1.5}, "N3": {"Vzz_1e21_V_per_m2": -8.58, "asymmetry": 0.58, "Vzz_axis": "at 66° to its shortest bond (to N)", "isotope": "14N", "quadrupole_coupling_size_MHz": 4.24, "highest_NQR_line_MHz": 3.8}, "H1": {"Vzz_1e21_V_per_m2": 3.04, "asymmetry": 0.06, "isotope": "2H", "quadrupole_coupling_size_MHz": 0.21, "highest_NQR_line_MHz": 0.161}, "H2": {"Vzz_1e21_V_per_m2": 2.8, "asymmetry": 0.07, "isotope": "2H", "quadrupole_coupling_size_MHz": 0.194, "highest_NQR_line_MHz": 0.148}, "H3": {"Vzz_1e21_V_per_m2": 2.58, "asymmetry": 0.09, "isotope": "2H", "quadrupole_coupling_size_MHz": 0.178, "highest_NQR_line_MHz": 0.138}, "H4": {"Vzz_1e21_V_per_m2": 3.0, "asymmetry": 0.08, "isotope": "2H", "quadrupole_coupling_size_MHz": 0.207, "highest_NQR_line_MHz": 0.16}, "H5": {"Vzz_1e21_V_per_m2": 2.88, "asymmetry": 0.03, "isotope": "2H", "quadrupole_coupling_size_MHz": 0.199, "highest_NQR_line_MHz": 0.151}, "H6": {"Vzz_1e21_V_per_m2": 2.75, "asymmetry": 0.05, "isotope": "2H", "quadrupole_coupling_size_MHz": 0.19, "highest_NQR_line_MHz": 0.145}}}, "ground_state": {"method": "r²SCAN+rVV10", "program": "dft", "energy_above_hull_meV_per_atom": 231, "magnetic_order": "none"}, "notes_on_the_results": {"notes": ["In 10²¹ V/m², Vzz comes out as −7.16 (asymmetry 0.85) at Pd. That isn't given as a value, since it's what is left of large parts that cancel, on which our codes have disagreed.", "By Löwdin's projections, N1's p orbital along the axis of Vzz holds 1.07 electrons, and the two across it 1.38 each on average; N2's p orbital along the axis of Vzz holds 1.45 electrons, and the two across it 1.23 each on average; N3's p orbital along the axis of Vzz holds 1.53 electrons, and the two across it 1.13 each on average. These counts move charge from anions to cations, so they compare only between sites with like neighbours, and to about 0.03 electron. In our tests such counts followed large changes of a gradient, but not always those of about 10%.", "Where the asymmetry is near 1, Vzz's sign and axis say little."]}, "run_times": {"this_property": ["r²SCAN+rVV10 single point with electric field gradients (70 atoms, 60 k-points): 29 s on 16 vCPUs (Intel Xeon).", "r²SCAN+rVV10 single point (70 atoms, 60 k-points): 39 s on 16 vCPUs (Intel Xeon).", "Together these used 18 vCPU-minutes."]}}